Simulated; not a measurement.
{"formula": "BaCd2O3", "space_group": "Pmmn", "property": "band gap", "method": {"name": "HSE06, without phonons or spin–orbit coupling, but for the values that name the coupling", "program": "dft", "known_error": "In our tests on 31 oxides and halides of Zn, Cd, Ga, In, Ge, Sn or Sb, HSE06's gap was nearly always narrower than the measured one, by 0.55 eV on average."}, "notes": ["HSE06's band edges were sought on its k-mesh, at points where the ground state's bands lie at or near their edges, and where its own levels pointed to a narrower gap. So a place that symmetry doesn't fix is usually taken from those bands, and is only rough.", "Coordinates of k are in the reciprocal axes of the conventional cell."], "values": {"band_gap_eV": 1.73, "gap_type": "indirect", "valence_top_at": "near k = (0.46, 0, 0.5)", "conduction_bottom_at": "Γ", "least_direct_gap_eV": 2.46, "least_direct_gap_at": "Γ", "band_gap_with_spin_orbit_eV": 1.73}, "structure": {"origin_choice": 2, "cell": {"a": 4.633, "b": 11.505, "c": 3.613}, "sites": [["Ba", "2a", 0.25, 0.25, 0.2374], ["Cd", "4e", 0.25, 0.5632, 0.2576], ["O", "2b", 0.25, 0.75, 0.3735], ["O", "4e", 0.25, 0.0589, 0.762]], "relaxed_in": "r²SCAN", "starting_structure": "a calculated one, made by putting other elements into a structure from the Materials Project or the Crystallography Open Database and relaxing it with the learned potential PET-OMat"}, "ground_state": {"method": "r²SCAN", "program": "dft", "energy_above_hull_meV_per_atom": 18, "band_gap_eV": 0.94, "magnetic_order": "none"}, "notes_on_the_results": {"notes": ["Spin–orbit coupling doesn't change the gap in r²SCAN on this structure, and so is taken not to change HSE06's."]}, "run_times": {"this_property": ["HSE06 single point with band energies (12 atoms, 96 k-points, bands at 5 k-points): 24 s on 16 vCPUs (AMD EPYC).", "r²SCAN+SOC single point with band energies (12 atoms, 80 k-points, with a search for the band edges over many further k-points): 18 s on 16 vCPUs (Intel Xeon).", "Together these used 11 vCPU-minutes.", "Of these, the runs added for a study of the band edges with spin–orbit coupling (methods run: r²SCAN+SOC) used 4.8 vCPU-minutes.", "A calculation may also rest on runs that weren't added for it."]}}